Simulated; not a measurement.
{"formula": "C12H22B12Cl12N4", "space_group": "P-1", "property": "effective masses", "method": {"name": "r²SCAN+rVV10 without spin–orbit coupling or phonons, as the bare bands' conductivity masses, averaged over each edge's carriers at 300 K", "program": "The DFT code and BoltzTraP2 26.3.1"}, "notes": ["A carrier's mass is the harmonic mean over directions.", "The distance to the next band is the least at one k-point, among the states within 0.1 eV of the edge.", "A density-of-states mass gives the effective density of states at 300 K, and can lie under the conductivity mass where a band isn't parabolic.", "Coordinates of k are in the reciprocal axes of the conventional cell.", "The remaining notes are on the crystal's structure and ground state.", "In a crystal of molecules, the gap in r²SCAN+rVV10 was typically 35 to 45% narrower than by G₀W₀ in our tests."], "caution": "Some of these results are doubtful; see the notes after them.", "values": {"electron_mass_mₑ": 1.1, "electron_masses_by_direction_mₑ": {"at 18° from c": 0.89, "at 18° from [1−10]": 1.1, "at 17° from [111]": 1.5}, "electron_density_of_states_mass_mₑ": 1.1, "effective_density_of_conduction_states_at_300_K_per_cm3": 2.7e+19, "conduction_bottom_at": "Γ", "distance_to_the_next_conduction_band_eV": 0.9, "hole_mass_mₑ": 6.7, "hole_masses_by_direction_mₑ": {"at 23° from [11−1]": 4.7, "at 8° from [011]": 7.4, "at 19° from [101]": 10}, "hole_density_of_states_mass_mₑ": 5.8, "effective_density_of_valence_states_at_300_K_per_cm3": 3.5e+20, "valence_top_at": "zone-boundary point k = (0, 0.5, −0.5)", "distance_to_the_next_valence_band_eV": 0.01}, "structure": {"cell": {"a": 9.432, "b": 9.471, "c": 9.982, "alpha": 104.23, "beta": 107.63, "gamma": 103.06}, "sites": [["C", "2i", 0.05, 0.272, 0.3192], ["C", "2i", 0.0879, 0.011, 0.2731], ["C", "2i", 0.0489, 0.7453, 0.5877], ["C", "2i", 0.2135, 0.9601, 0.2866], ["C", "2i", 0.3016, 0.2136, 0.3679], ["C", "2i", 0.5047, 0.0867, 0.3672], ["H", "2i", 0.0246, 0.2788, 0.5284], ["H", "2i", 0.0357, 0.0515, 0.7684], ["H", "2i", 0.0228, 0.7543, 0.7979], ["H", "2i", 0.1317, 0.3885, 0.3593], ["H", "2i", 0.1141, 0.664, 0.5927], ["H", "2i", 0.1342, 0.861, 0.6317], ["H", "2i", 0.2204, 0.8453, 0.2567], ["H", "2i", 0.379, 0.3308, 0.4112], ["H", "2i", 0.4127, 0.8244, 0.5282], ["H", "2i", 0.5098, 0.9739, 0.3692], ["H", "2i", 0.4669, 0.8928, 0.7259], ["B", "2i", 0.3016, 0.4619, 0.9239], ["B", "2i", 0.3864, 0.3492, 0.0236], ["B", "2i", 0.41, 0.5439, 0.1206], ["B", "2i", 0.3979, 0.3399, 0.8478], ["B", "2i", 0.4352, 0.6545, 0.0031], ["B", "2i", 0.4288, 0.5274, 0.8351], ["N", "2i", 0.1457, 0.1693, 0.3236], ["N", "2i", 0.3456, 0.0884, 0.3465], ["Cl", "2i", 0.0937, 0.4227, 0.8453], ["Cl", "2i", 0.2661, 0.1863, 0.0434], ["Cl", "2i", 0.3181, 0.5895, 0.2519], ["Cl", "2i", 0.286, 0.171, 0.686], ["Cl", "2i", 0.3675, 0.8163, 0.0033], ["Cl", "2i", 0.3553, 0.5533, 0.6577]], "relaxed_in": "r²SCAN+rVV10", "starting_structure": "a measured one from the Crystallography Open Database"}, "ground_state": {"method": "r²SCAN+rVV10", "program": "dft", "energy_above_hull_meV_per_atom": 157, "magnetic_order": "none"}, "notes_on_the_results": {"on_the_method": {"known_error": "We have no test on crystals of molecules or on bands as narrow as its holes', whose masses depend strongly on the functional, and whose real carriers often hop as small polarons."}}, "run_times": {"this_property": ["r²SCAN+rVV10 single point with band energies, 5 runs (62 atoms, 18 k-points): from 48 s (bands at 81 k-points) to 2.9 min (bands at 320 k-points) on 16 vCPUs (Intel Xeon), summing to 7.3 min.", "BoltzTraP2, band interpolation and Boltzmann transport (62 atoms, 7 bands, 390 irreducible k-points): 5 s on 4 vCPUs (Intel Xeon).", "Together these used 1.9 vCPU-hours."]}}